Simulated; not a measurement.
{"material": "Pca2₁ ZrO₂(110) on Fm-3m Pd(111)", "what": "A dielectric film's permittivity, and the inverse capacitance of its ideal interface, calculated in r²SCAN+rVV10", "check_against_measurements": "The interface capacitance from this method failed its check against measurements, so it is only an ideal, abrupt interface's and shouldn't be taken for a real device's. On six measured capacitors it did worse than guessing, being about 60 m²/F too low for two of amorphous Al₂O₃, for which sapphire stood in, and from 7 too low to 9 too high for the others. The permittivities were far better than guessing, but also missed the bars that were set beforehand: the static one through a few crystals with soft modes, and the electronic one narrowly.", "cell": {"method": "Both lattices are from r²SCAN+rVV10 in VASP, and the electrode is strained to fit the film. This is the pair's smallest fit, whose faces needn't be those that would grow. The learned potential PET-MAD, with D3's dispersion, relaxed 64 placings and chose the endings and how the two lie. r²SCAN+rVV10 in our DFT code then relaxed the stack to 0.01 eV/Å, within any symmetry that it nearly had, and with the electrode's last 3 Å held where that potential left it. The DFT runs have no spin. It wasn't searched for unstable modes, and nothing tests whether the two would react.", "film": {"bulk_lattice_lengths_A": [5.272, 5.064, 5.085], "atoms": 144, "thickness_between_outer_atoms_A": 20.4, "plane_at_the_interface_before_relaxing": "4 Zr and 6 O"}, "electrode": {"bulk_lattice_lengths_A": [3.897, 3.897, 3.897], "atoms": 55, "thickness_between_outer_atoms_A": 9.0, "plane_at_the_interface_before_relaxing": "11 Pd", "strain_in_the_plane": "+4.3% and −1.4%"}, "shortest_distance_across": "2.07 Å, from the electrode's Pd to the film's O"}, "definitions": "The permittivity is along the film's normal. For a film of thickness t, 1/C per area is t/(ε ε₀) plus this one interface's inverse capacitance, and a capacitor's other interface adds its own. t counts from where the film would begin if all its atoms had the density of its middle, and each Å by which that plane is moved into the film adds 11.29/ε m²/F. A negative value only means that the film acts thinner than t. The added oxide thickness is the same quantity in Å of SiO₂. The electrode's imperfect screening is included. A small part of that, the Fermi level's rise within its bands, was worked out from its levels outside the program. Here t counts from 1.17 Å above the electrode's highest atom. Our DFT code's own output counts t from the input's dielectric_boundary, midway between the two sides, and lacks that small part, so it prints another value.", "with_relaxed_ions": {"method": "r²SCAN+rVV10, on 4×3 k-points with 0.15 eV of Gaussian smearing. A charged sheet over the film draws in 3×10¹² electrons per cm², and the values come from a straight line through the potential's change in the film. The ions relax in its field, at 0 K, with the film free along its normal and in shear but clamped in its plane. Constant forces cancel those that the first relaxation left.", "program": "Our DFT code (PAW, 500 eV)", "known_error": "The permittivity was a median of 4% from measurements at room temperature, on 39 crystals, but four of the five measured above 30 came out 18 to 110% too high. The inverse capacitance failed its check, and in trials on about 40 stacks a thicker film, a tighter relaxation or an electrode's finer k-mesh moved it by up to 0.8 m²/F, but for one that then fell into another structure.", "errors_from_the_lines_bend_and_any_leak_alone": {"permittivity": 0.1, "inverse_capacitance_m2_per_F": 0.03}, "static_permittivity": 24.4, "inverse_interface_capacitance_m2_per_F": 0.7, "added_oxide_thickness_A": 0.2}, "with_frozen_ions": {"method": "r²SCAN+rVV10, on 4×3 k-points with 0.15 eV of Gaussian smearing. A charged sheet over the film draws in 3×10¹² electrons per cm², and the values come from a straight line through the potential's change in the film. The ions are frozen.", "program": "Our DFT code (PAW, 500 eV)", "known_error": "The permittivity was 5% too high on average, against 36 measured crystals. This inverse capacitance wasn't compared with measurements. A k-mesh twice as fine moved it by up to 0.3 m²/F on ten electrodes. VASP repeated it within 0.5 on five of the six stacks that had a value in both codes.", "errors_from_the_lines_bend_and_any_leak_alone": {"permittivity": 0.007, "inverse_capacitance_m2_per_F": 0.03}, "electronic_permittivity": 5.12, "inverse_interface_capacitance_m2_per_F": -0.2, "added_oxide_thickness_A": -0.1}, "bulk_crystal": {"method": "The dielectric response of the film's bulk crystal in r²SCAN+rVV10, along the film's normal, at 0 K and in a fixed cell", "program": "our DFT code", "known_error": "Against measurements, the electronic value was 5% too high on average (41 crystals). The static one was a median of 5% off (43), but up to 60% too high where a mode is soft, and over three times too high in rutile.", "pressure_at_this_lattice_GPa": -0.3, "static_permittivity": 24.4, "electronic_permittivity": 5.11}, "structure": {"about": "As relaxed above. The first 144 atoms are the film's.", "cell_in_the_plane_A": [[0.0, 7.31], [-10.171, 0.0]], "symbols": "O O O Zr Zr O O Zr Zr O O O O O O Zr Zr O O Zr Zr O O O O O O Zr Zr O O Zr Zr O O O O O O Zr Zr O O Zr Zr O O O O O O Zr Zr O O Zr Zr O O O O O O Zr Zr O O Zr Zr O O O O O O Zr Zr O O Zr Zr O O O O O O Zr Zr O O Zr Zr O O O O O O Zr Zr O O Zr Zr O O O O O O Zr Zr O O Zr Zr O O O O O O Zr Zr O O Zr Zr O O O O O O Zr Zr O O Zr Zr O O O Pd Pd Pd Pd Pd Pd Pd Pd Pd Pd Pd Pd Pd Pd Pd Pd Pd Pd Pd Pd Pd Pd Pd Pd Pd Pd Pd Pd Pd Pd Pd Pd Pd Pd Pd Pd Pd Pd Pd Pd Pd Pd Pd Pd Pd Pd Pd Pd Pd Pd Pd Pd Pd Pd Pd", "positions_A": "-3.87 7.20 37.36; -1.63 4.29 37.33; -1.23 7.09 37.16; -5.05 1.48 36.92; -5.15 5.41 36.89; -4.22 3.39 36.82; -1.78 1.88 36.01; -2.54 7.21 35.59; -2.51 3.73 35.57; -3.80 5.52 35.26; -4.32 1.08 35.15; -1.24 5.44 35.14; -3.81 3.38 33.76; -1.82 0.49 33.72; -1.26 3.27 33.62; -5.05 5.08 33.45; -5.10 1.60 33.30; -4.37 6.92 32.86; -1.82 5.41 32.39; -2.53 3.45 31.91; -2.53 7.21 31.79; -3.81 1.77 31.61; -4.37 4.52 31.54; -1.27 1.63 31.51; -3.81 6.89 30.10; -1.84 4.00 30.07; -1.27 6.76 29.96; -5.08 1.30 29.82; -5.08 5.08 29.71; -4.39 3.11 29.19; -1.84 1.61 28.75; -2.54 6.94 28.24; -2.54 3.41 28.12; -3.82 5.27 27.99; -4.38 0.71 27.89; -1.27 5.13 27.86; -3.81 3.09 26.44; -1.84 0.20 26.41; -1.27 2.96 26.31; -5.08 4.81 26.19; -5.08 1.28 26.06; -4.38 6.61 25.55; -1.84 5.11 25.10; -2.54 3.14 24.59; -2.54 6.92 24.47; -3.81 1.46 24.34; -4.38 4.22 24.24; -1.27 1.32 24.21; -3.82 6.60 22.80; -1.84 3.71 22.76; -1.27 6.46 22.67; -5.08 1.00 22.53; -5.08 4.78 22.41; -4.38 2.81 21.91; -1.83 1.31 21.45; -2.55 6.64 20.96; -2.54 3.12 20.83; -3.82 4.98 20.71; -4.35 0.44 20.58; -1.28 4.83 20.54; -3.82 2.86 19.15; -1.79 7.19 19.13; -1.29 2.67 19.05; -5.11 4.52 18.84; -5.09 0.99 18.75; -4.34 6.31 18.26; -1.78 4.82 17.66; -2.59 2.87 17.35; -2.58 6.71 17.27; -3.79 1.18 17.19; -4.38 3.91 16.94; -1.32 1.10 16.95; -8.95 7.20 37.36; -6.72 4.29 37.33; -6.32 7.09 37.16; -10.14 1.48 36.92; -0.06 5.41 36.89; -9.30 3.39 36.82; -6.86 1.88 36.01; -7.62 7.21 35.59; -7.60 3.73 35.57; -8.89 5.52 35.26; -9.40 1.08 35.15; -6.33 5.44 35.14; -8.89 3.38 33.76; -6.91 0.49 33.72; -6.35 3.27 33.62; -10.14 5.08 33.45; -0.01 1.60 33.30; -9.45 6.92 32.86; -6.91 5.41 32.39; -7.62 3.45 31.91; -7.62 7.21 31.79; -8.90 1.77 31.61; -9.45 4.52 31.54; -6.36 1.63 31.51; -8.90 6.89 30.10; -6.92 4.00 30.07; -6.35 6.76 29.96; -10.16 1.30 29.82; -10.17 5.08 29.71; -9.47 3.11 29.19; -6.92 1.61 28.75; -7.62 6.94 28.24; -7.62 3.41 28.12; -8.90 5.27 27.99; -9.46 0.71 27.89; -6.36 5.13 27.86; -8.90 3.09 26.44; -6.92 0.20 26.41; -6.36 2.96 26.32; -10.16 4.81 26.18; -10.17 1.28 26.06; -9.47 6.61 25.55; -6.92 5.11 25.11; -7.63 3.14 24.59; -7.62 6.92 24.47; -8.90 1.46 24.34; -9.47 4.22 24.24; -6.36 1.32 24.21; -8.90 6.59 22.80; -6.92 3.70 22.77; -6.36 6.45 22.67; -10.17 1.00 22.53; -10.17 4.78 22.40; -9.47 2.81 21.91; -6.92 1.29 21.45; -7.63 6.63 20.97; -7.62 3.11 20.83; -8.91 4.96 20.69; -9.45 0.41 20.58; -6.37 4.81 20.56; -8.90 2.79 19.16; -6.87 7.13 19.14; -6.37 2.64 19.04; -10.18 4.49 18.83; -10.18 1.00 18.74; -9.47 6.29 18.23; -6.91 4.78 17.72; -7.65 2.81 17.33; -7.66 6.66 17.29; -8.85 1.12 17.16; -9.44 3.77 16.96; -6.36 0.96 16.92; -1.37 6.90 6.00; -0.18 5.86 8.22; -2.69 0.83 10.41; -1.50 7.11 12.59; -1.23 1.38 14.87; -3.22 4.90 6.00; -2.03 3.86 8.22; -4.55 6.15 10.43; -3.35 5.08 12.58; -3.13 6.69 14.72; -2.30 2.25 6.00; -1.10 1.20 8.22; -3.61 3.48 10.40; -2.42 2.43 12.64; -2.17 4.06 14.82; -6.00 5.57 6.00; -4.80 4.53 8.22; -7.29 6.79 10.45; -6.05 5.75 12.77; -5.91 0.10 14.94; -5.07 2.91 6.00; -3.88 1.87 8.22; -6.38 4.17 10.45; -5.17 3.12 12.63; -4.90 4.66 15.04; -4.15 0.25 6.00; -2.95 6.52 8.22; -5.49 1.51 10.40; -4.32 0.48 12.58; -4.03 2.00 14.85; -8.77 6.23 6.00; -7.58 5.19 8.22; -10.07 0.18 10.43; -8.90 6.47 12.64; -8.69 0.77 14.89; -7.85 3.57 6.00; -6.65 2.53 8.22; -9.16 4.83 10.42; -8.00 3.81 12.59; -7.74 5.40 14.85; -6.92 0.92 6.00; -5.73 7.18 8.22; -8.24 2.16 10.42; -7.06 1.11 12.62; -6.82 2.79 14.75; -0.45 4.24 6.00; -9.43 3.20 8.22; -1.76 5.49 10.40; -0.57 4.46 12.61; -0.37 6.08 14.85; -9.70 1.58 6.00; -8.50 0.54 8.22; -0.84 2.83 10.43; -9.83 1.83 12.66; -9.62 3.49 14.92"}, "run_times": ["structure search with the learned potential PET-MAD and D3 (199 atoms): 530 s on 16 vCPUs (AMD EPYC).", "r²SCAN+rVV10 relaxation of the stack in our DFT code (199 atoms): 676 s on 32 vCPUs (AMD EPYC).", "r²SCAN+rVV10 gating of the stack with frozen ions in our DFT code (199 atoms): 1,053 s on 32 vCPUs (AMD EPYC).", "r²SCAN+rVV10 gating of the stack with relaxed ions in our DFT code (199 atoms): 5,307 s on 60 vCPUs (Intel Xeon).", "r²SCAN+rVV10 dielectric response of the bulk crystal in our DFT code (12 atoms): 41 s on 16 vCPUs (AMD EPYC)."]}